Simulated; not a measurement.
{"formula": "Cd4P2I3", "space_group": "Pbca", "property": "relaxed structure and ground state", "method": {"name": "vdW-DF-cx", "program": "VASP 6.6.1", "in_general": "The crystal is relaxed with density functional theory in VASP, a plane-wave PAW code, using vdW-DF-cx, a nonlocal van der Waals functional, with spin. DFT starts from a learned potential's guess (PET-MAD or PET-OMat) where that lies near the starting structure, and from the starting structure too where the guess goes far. A few collinear magnetic orders are tried wherever a moment survives, and the relaxation keeps the starting symmetry unless such an order lowers it. All this is at 0 K, for perfectly ordered crystals, without zero-point energy, spin–orbit coupling or a Hubbard U. VASP gives the energies, forces and stresses, and our own optimiser moves the atoms and the cell, with the stress corrected for the finite cutoff.", "caveats": ["Spin–orbit coupling, which is left out, may narrow this gap. In our tests on 207 iodides, pooled over methods from PBE and r²SCAN to hybrids and G₀W₀, it took 0.2 eV off the gap in the median, and up to 0.5."]}, "values": {"volume_Å3_per_atom": 28.39, "density_g_per_cm3": 5.8, "formation_energy_eV_per_atom": -0.319, "band_gap_eV": 1.54, "least_direct_gap_eV": 1.55, "magnetic_order": "none"}, "structure": {"cell": {"a": 12.54, "b": 12.899, "c": 12.64}, "sites": [["Cd", "8c", 0.0417, 0.2139, 0.0694], ["Cd", "8c", 0.087, 0.0627, 0.7911], ["Cd", "8c", 0.0952, 0.5156, 0.9283], ["Cd", "8c", 0.2032, 0.5891, 0.5778], ["P", "8c", 0.0541, 0.5466, 0.4513], ["P", "8c", 0.0952, 0.1032, 0.5971], ["I", "8c", 0.0634, 0.7472, 0.676], ["I", "8c", 0.1859, 0.0787, 0.2452], ["I", "8c", 0.2475, 0.682, 0.9285]], "relaxed_in": "vdW-DF-cx", "starting_structure": "a measured one from the Crystallography Open Database", "before_relaxation": {"space_group": "Pbca", "cell": {"a": 12.654, "b": 12.89, "c": 12.725}, "sites": [["Cd", "8c", 0.041, 0.2146, 0.0735], ["Cd", "8c", 0.0881, 0.0579, 0.7902], ["Cd", "8c", 0.0947, 0.5178, 0.9304], ["Cd", "8c", 0.2032, 0.5928, 0.5745], ["P", "8c", 0.0531, 0.5476, 0.452], ["P", "8c", 0.0964, 0.102, 0.5982], ["I", "8c", 0.0631, 0.7485, 0.676], ["I", "8c", 0.1828, 0.0748, 0.247], ["I", "8c", 0.2471, 0.6812, 0.9296]]}}, "measured": ["Measured at an unlisted temperature: a = 12.654 Å, b = 12.890 Å and c = 12.725 Å (Rebbah et al., Acta Crystallographica B, 1980; COD 1001135). The relaxed volume is 1.5% smaller. In the measured cell, the relaxed fractional coordinates put every atom within 0.07 Å of its measured place."], "notes_on_the_results": {"notes": ["Relaxed Cd₄P₂I₃: space group Pbca, 72 atoms in the primitive cell, 28.39 Å³ per atom, 5.80 g/cm³", "Neighbours: Cd1 has 2 P at 2.48 Å (167° apart) and 4 I at 3.21 to 3.51 Å [1 more I at 3.87 Å]. Cd2 has 2 P at 2.50 and 2.51 Å (156° apart) and 3 I (1 at 3.07, 1 at 3.11 and 1 at 3.43 Å) [1 more I at 3.90 Å]. Cd3 has 2 P at 2.63 and 2.66 Å, 2 I at 2.85 and 2.87 Å and 1 Cd at 3.03 Å [CdP₂I₂ tetrahedron, angles 93 to 116°]. Cd4 has 2 P at 2.52 and 2.55 Å (144° apart), 3 I (1 at 2.96, 1 at 3.03 and 1 at 3.55 Å) and 1 Cd at 3.43 Å [1 more I at 4.02 Å]. P1 has 1 P at 2.19 Å and 3 Cd (1 at 2.48, 1 at 2.50 and 1 at 2.52 Å). P2 has 5 Cd at 2.48 to 2.66 Å. I1 has 4 Cd at 2.96 to 3.51 Å. I2 and I3 have 4 Cd at 2.85 to 3.55 Å.", "Formation energy: −0.319 eV per atom, from hcp Cd (space group P6_3/mmc), black P (space group Cmce; measured enthalpies usually start from red P or else from white P, which lies higher) and solid I₂ (space group Cmce).", "Magnetism: no moments survive from a start with parallel spins.", "Band gap (vdW-DF-cx): 1.54 eV, indirect, from a point near k = (0.33, 0, 0.5) to Γ. At their nearest, the two edges' k-points lie 0.30 Å⁻¹ apart. The least direct gap is 1.55 eV, at Γ. Spin–orbit coupling, which is left out, may narrow this gap. In our tests on 207 iodides, pooled over methods from PBE and r²SCAN to hybrids and G₀W₀, it took 0.2 eV off the gap in the median, and up to 0.5. Here k is in the reciprocal axes of the conventional cell."]}, "run_times": {"this_calculation": ["The learned potential PET-MAD, first guess at the structure, which DFT may not use (72 atoms): 16 s on 4 vCPUs (AMD EPYC).", "VASP, vdW-DF-cx single point, 2 runs (72 atoms): 16 min (2 k-points, spin-polarised, light settings) and 42 min (3×3×3 k-mesh) on 32 vCPUs.", "The learned potential PET-OMat, finite-difference Hessian to precondition DFT's relaxation (72 atoms): 20 s on 4 vCPUs (AMD EPYC).", "VASP, vdW-DF-cx relaxation (72 atoms, 2 k-points, 4 steps): 41 min on 32 vCPUs (AMD EPYC).", "VASP, vdW-DF-cx single point with band energies (72 atoms, 8 k-points, bands at 70 k-points): 3.7 h on 32 vCPUs (Intel Xeon).", "Together these used 171 vCPU-hours."]}}